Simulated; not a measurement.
{"formula": "ZnTe", "space_group": "F-43m", "property": "point defect", "of": {"defect": "Te vacancy"}, "method": {"name": "DD-RSH-CAM supercell at one k-point, with the atoms held where r²SCAN+rVV10 left them after a search in PBEsol, and corrected for its size", "program": "VASP 6.6.1, with our DFT code for the band gap and the permittivities, and pydefect 0.10.1 for the correction", "known_error": "Seven anion vacancies' levels were 0.2 eV from measured ones on average."}, "notes": ["Charges from +2 to 0 were calculated, in a supercell of 54 atoms whose images lie 12.9 Å apart. There, at one mean-value k-point, away from Γ, VASP relaxed seven defect structures with PBEsol, and then, with r²SCAN+rVV10, the best at each charge that the defect held. A relaxation stops, often at its first step in the second functional, once it is predicted to gain under 4 meV more in the first or 8 meV in the second, and that gain is counted. One that runs out of steps may have up to 50 meV left. The size correction (after Kumagai and Oba) uses a static permittivity of 10.3.", "The remaining notes are on the crystal's structure and ground state.", "The gap in r²SCAN+rVV10 is typically 20 to 30% too narrow, by our tests.", "With spin–orbit coupling a gap in r²SCAN+rVV10 is usually too narrow, so it needn't be nearer the real one than the gap without."], "caution": "Some of these results are doubtful; see the notes after them.", "structure": {"cell": {"a": 6.082}, "sites": [["Zn", "4a", 0, 0, 0], ["Te", "4c", 0.25, 0.25, 0.25]], "relaxed_in": "r²SCAN+rVV10", "starting_structure": "a calculated one from the Materials Project"}, "values": {"host_band_gap_eV": 2.8, "stable_charges": null, "transition_levels": [{"charges": "+2/0", "above_valence_band_eV": 1.07, "below_conduction_band_eV": 1.73}]}, "ground_state": {"method": "r²SCAN+rVV10", "program": "our DFT code", "energy_above_hull_meV_per_atom": 0, "magnetic_order": "none"}, "notes_on_the_results": {"notes": ["VASP then ran DD-RSH-CAM on three of the defect's structures and on the perfect cell, with the atoms held. Those are the states that were stable in r²SCAN or might become so, and the hybrid hasn't tested any other charge. The valence-band top is the perfect cell's highest level, moved by r²SCAN's step from its k-point to the true top, and the gap of 2.8 eV is DD-RSH-CAM's by our DFT code. These values leave out spin–orbit coupling, which narrows the ground state's gap by 0.28 eV. DD-RSH-CAM's share of exact exchange falls from 100% at short range to 13% at long range, which is the inverse of the crystal's electronic permittivity, and is half way between at 0.4 Å.", "The study in r²SCAN has these doubts. A separate search, for the crystal's doping limits, found this defect lower, with a formation energy at the valence-band top of 4.32 eV at a charge of −1, 5.54 eV at −2 and 8.00 eV at −3. So which charges are stable isn't settled, nor is any level or energy that this undercuts. With the Fermi level at the conduction-band bottom, Zn on Te's site and a distant vacancy of Zn together cost 2.4 eV less, so there this vacancy may turn into such a pair. The hybrid ran only on its structures, so a level beside a charge of −1, −2 and −3 isn't settled here either.", "As the Fermi level rises through the gap, the defect's charge seems to go from +2 to 0. (+2/0) lies 1.07 eV above the valence-band top and 1.73 eV below the conduction-band bottom. It takes more than one electron at once (negative U), and there the charge +1 lies 0.41 eV higher. No negative state was found to be stable in the gap.", "Counting from the valence-band top, the study from r²SCAN+rVV10's energies, in HSE06's gap of 2.3 eV, has (+2/0) at 0.82 eV. That puts (+2/0) 1.50 eV below HSE06's conduction-band bottom.", "At a charge of +2, its 4 nearest Zn (at first 2.63 Å away) move about 0.6 Å outwards. At a charge of 0, its 4 nearest Zn (at first 2.63 Å away) move by up to 0.6 Å outwards and 0.8 Å inwards.", "No run was made at a negative charge, since the search stops where PBEsol shows no level of the defect's own for more electrons, so such a state isn't ruled out.", "The remaining notes are on the crystal's structure and ground state.", "The crystal's relaxation began in space group P3_1 with 6 atoms in the primitive cell, and ended within 0.03 Å of the higher symmetry of space group F-43m."]}, "run_times": {"this_property": ["Our DFT code, r²SCAN DFPT permittivity and Born charges with their ground state (2 atoms, 7×7×7 k-mesh, further k-points of its own for the field's response): 13 s on 4 vCPUs (AMD EPYC).", "Our DFT code, RPA@r²SCAN dielectric matrix at one q-point with its ground state (2 atoms, 2×2×2 k-mesh, 505 empty bands, 150 eV screening cutoff): 4 s on 4 vCPUs (AMD EPYC).", "Our DFT code, DD-RSH-CAM single point (2 atoms, 6×6×6 k-mesh): 8 s on 16 vCPUs (AMD EPYC).", "Our DFT code, DD-RSH-CAM's screened stand-in single point with band energies (2 atoms, 6×6×6 k-mesh, bands at 3 k-points): 17 s on 16 vCPUs (AMD EPYC).", "Our DFT code, r²SCAN single point, 2 runs (2 atoms): 4 s (6×6×6 k-mesh) and 6 s (9×9×9 k-mesh) on 4 vCPUs.", "Our DFT code, r²SCAN single point with band energies, 3 runs (2 atoms): from 5 s (7×7×7 k-mesh, bands at 4 k-points) to 7 s (6×6×6 k-mesh, bands at 45 k-points) on 4 vCPUs (AMD EPYC), summing to 18 s.", "Our DFT code, HSE06 single point with band energies (2 atoms, 6×6×6 k-mesh, bands at 3 k-points): 13 s on 16 vCPUs (AMD EPYC).", "Our DFT code, r²SCAN DFPT Γ-point phonons, permittivity and Born charges with their ground state (2 atoms, 7×7×7 k-mesh, further k-points of its own for the field's response): 16 s on 4 vCPUs (AMD EPYC).", "pydefect, finite-size charge corrections, 8 runs: 2 s each on 4 vCPUs (Intel Xeon), summing to 16 s.", "Its runs, timed or not, include those on the perfect crystal, and the semilocal search for the defect's structures."]}}